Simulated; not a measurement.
{"formula": "Ca2TiTaO6", "space_group": "P2_1/m", "property": "magnetic ordering temperature, exchange couplings and magnons", "method": {"name": "r²SCAN+U (U = 1.4 eV on Ti) fit to collinear orders' energies, with a classical Monte Carlo", "program": "The DFT code and UppASD 6.0.2", "known_error": "On oxides and fluorides with a U it was mostly too low, and came within a quarter of the measured ordering temperature for 7 of 9 in our first test but only 1 of 11 in a second, where it gave 0.1 to 2 times the measured one, and it was far too high for a ferromagnetic iodide."}, "notes": ["The couplings are from the energies of collinear orders, with the relaxed crystal held. 15 runs were made, in cells of up to 40 atoms. The k-meshes have 36 to 72 points.", "The Curie–Weiss temperature is much rougher than an ordering temperature, and can have the wrong sign where couplings compete.", "With the same couplings, quantum spins S would have mean-field and Curie–Weiss temperatures (S + 1)/S times as large as these classical ones.", "With a U the couplings and magnons may still be too strong. Classical spins order too low, which can hide that in the temperature.", "The values leave out spin–orbit coupling.", "The remaining notes are on the crystal's structure and ground state.", "r²SCAN+U can choose the wrong magnetic order, or give one to a crystal that really has none.", "A U can give moments to a compound with one d electron that really has none, as it does the metal SrVO₃, and VO₂, whose ions really pair."], "caution": "Some of these results are doubtful; see the notes after them.", "structure": {"cell": {"a": 5.478, "b": 7.697, "c": 5.656, "beta": 90.24}, "sites": [["Ca", "2e", 0.0143, 0.25, 0.4382], ["Ca", "2e", 0.4858, 0.25, 0.9547], ["Ti", "2a", 0, 0, 0], ["Ta", "2d", 0.5, 0, 0.5], ["O", "2e", 0.5974, 0.25, 0.5297], ["O", "2e", 0.9083, 0.25, 0.0253], ["O", "4f", 0.2117, 0.0489, 0.6964], ["O", "4f", 0.3058, 0.0507, 0.2136]], "relaxed_in": "r²SCAN+U (U = 1.4 eV on Ti)", "starting_structure": "a calculated one from the Materials Project"}, "values": {"neel_temperature_K": null}, "ground_state": {"method": "r²SCAN+U", "program": "dft", "energy_above_hull_meV_per_atom": 0, "magnetic_order": "antiferromagnetic"}, "notes_on_the_results": {"notes": ["The fit is too poor for any of the figures below to be given as a value. Such a misfit comes from couplings of more than two spins, from orbitals that are filled differently in different orders, or from longer couplings than could be fitted.", "They are fitted to E = −Σ J e·e over pairs of unit vectors, so a positive J favours parallel spins. There are 6 couplings, out to 7.7 Å, which take in those of longer bonds. Of the couplings, 4 are too small to tell from none, and taken as none. The fit misses the energies by 0.91 meV per spin, where those energies span 7.9 meV per spin. The spins are Ti 1.0 μB, by the orders' net moments.", "The chief couplings in meV, each with the first atom's number of such neighbours and how their spins lie: Ti–Ti −1.35 (2 at 5.48 Å, opposed), −2.37 (2 at 5.66 Å, opposed).", "All of one atom's couplings add up to: Ti +7.44 meV. In such a sum each counts as positive where it favours this order. In the model, parallel spins lie 7.4 meV per spin above this order, with the structure held.", "In the model this order is stable against every small turn, so no spiral, canting or other order lies lower.", "In a classical Monte Carlo (UppASD) it orders at 12 K, against 29 K in mean field. In one direction its order has next to no stiffness, since its layers or chains are hardly coupled or since couplings cancel, and a lone layer or chain of such spins never quite orders. So the Monte Carlo's figure is only an estimate: the temperature at which the order spreads across the finite sample that was simulated, or across one of its layers. Whether and where the real crystal orders would depend on its anisotropy and on quantum fluctuations, which are left out. The Curie–Weiss temperature is −29 K.", "Magnons, by UppASD's linear spin-wave theory without anisotropy: their band is 15 meV wide, and long waves travel at 10 km/s in the fastest direction. The long waves' speed in the slowest direction couldn't be settled."]}, "run_times": {"this_property": ["r²SCAN+U single point, 15 runs (spin-polarised): from 14 s (20 atoms, 72 k-points) to 52 s (40 atoms, 45 k-points) on 16 vCPUs (AMD EPYC), summing to 7.6 min.", "UppASD, classical Heisenberg Monte Carlo temperature scan with the model's ground state and spin waves (4 spins and 8 couplings per cell, supercells of some thousands of spins): 70 s on 16 vCPUs (AMD EPYC).", "Together these used 2.3 vCPU-hours."]}}